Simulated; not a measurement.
{"formula": "NbO", "space_group": "Pm-3m", "property": "dilute substitutional solute", "of": {"solute": "Co"}, "method": {"name": "r²SCAN supercell, relaxed in a fixed cell and corrected for its strain", "program": "dft", "known_error": "In pure non-magnetic metals, plain r²SCAN missed 22 measured heats of solution by 0.13 eV on average and up to 0.5, 32 changes of volume by 0.6 Å³ and up to 3.8, with transition metals' the worst, and 18 bindings with a vacancy by 0.07 eV and up to 0.2, and all three heats at saturation were 0.3 to 0.7 eV too high; no compound was checked."}, "notes": ["One atom of Co took the place of one of Nb or O in a supercell of 54 atoms that repeats every 9.4 Å, and the atoms were relaxed in the fixed cell. Each of two unlike sites was calculated."], "caution": "Some of these results are doubtful; see the notes after them.", "structure": {"cell": {"a": 4.217}, "sites": [["Nb", "3c", 0, 0.5, 0.5], ["O", "3d", 0.5, 0, 0]], "relaxed_in": "r²SCAN", "starting_structure": "a measured one from the Crystallography Open Database"}, "values": {"replaces": "Nb", "heat_of_solution_from_its_element_eV": 1.54, "chemical_potential_of_the_replaced_atom_for_that_heat_from_its_element_eV": -0.38, "heat_of_solution_at_saturation_eV": 1.54, "change_of_volume_Å3_per_solute_atom": -3.5, "solute_moment_μB": 1.9}, "ground_state": {"method": "r²SCAN", "program": "dft", "energy_above_hull_meV_per_atom": 0, "magnetic_order": "none"}, "notes_on_the_results": {"notes": ["Its heat of solution on Nb is 1.54 eV, counted from ferromagnetic fcc Co (space group Fm-3m, lower in r²SCAN than its usual form). That is for the growth of the host that favours the solute most, with a chemical potential, counted from the element at 0 K, of −0.38 eV for Nb, in equilibrium with solid Nb₂O₃ (structure by analogy). The heat would be 2.87 eV on O, in the growth that favours each. So those differences needn't be site preferences. The Co prefers the site of Nb to that of O by 1.71 eV where the host is grown poorest in Nb, and the site of Nb to that of O by 0.95 eV where it is poorest in O. None of the compounds of Co that were calculated would form first in that growth, so the heat at saturation is the same. The higher the heat at saturation, the less dissolves. r²SCAN puts the magnetic metal Co too low in energy beside many of its compounds, so a heat that is counted from it may be some tenths of an eV too high, above all where the solute loses its moment.", "With the Co on Nb, relaxing moves the nearest atoms: 4 O by 0.04 Å outwards. The Co stays on the site, and as nearest neighbours has 4 O at 2.15 Å. By the cell's stress and the host's bulk modulus, each atom of Co would shrink the crystal by 3.5 Å³, or 28% of a mean atom's volume. The Co has a moment of 1.95 μB. A real solute's may fluctuate or be screened, which this calculation can't show, and its size and heat depend on it. The cell has a net moment of 2.24 μB, along the solute's.", "On O the Co would change the volume by +5.3 Å³, ends 1.11 Å off the site, has a moment of 0.94 μB, and has 4 O at 2.37 Å and 4 Nb at 2.44 Å.", "No site between the atoms was calculated. Each cell was relaxed again after the Co had been pushed 0.3 Å off its place, so that no symmetry could hold it. That lowered the cell's energy by 1.62 eV for the lone Co on O, and the results above are for that form. A lower form may still have been missed. Zero-point motion and the entropy of vibrations are left out."]}, "run_times": {"this_property": ["Choice of a supercell: 3 s on 16 vCPUs (Intel Xeon).", "r²SCAN single point, 9 runs: from 18 s (6 atoms, 1,944 k-points) to 9.1 min (54 atoms, 6×6×6 k-mesh, spin-polarised) on 16 vCPUs (AMD EPYC), summing to 20 min.", "r²SCAN relaxation in a fixed cell, 11 runs (54 atoms, 3×3×3 k-mesh): from 27 s (4 steps) to 2.2 min (spin-polarised, 4 steps) on 16 vCPUs (AMD EPYC), summing to 13 min.", "Together these used 8.9 vCPU-hours.", "Its runs, timed or not, include those on the perfect crystal, but not any shared ones behind its elements' energies and its competing phases."]}}